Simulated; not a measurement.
{"property": "capture of carriers at a defect's level", "host": "4H-SiC", "formula": "SiC", "space_group": "P6_3mc", "defect": "B on a site of C next to Mg on a site of Si", "symbol": "B_C–Mg_Si", "level": "(+3/+2)", "lies_on": "the hexagonal site of C and the hexagonal site of Si", "method": "Every value is calculated by DFT, and not measured, in our plane-wave PAW DFT code. Each is under its method's name: the screened hybrid HSE06; DD-r²SCAN, which is r²SCAN with a share of 1/ε∞ = 0.151 of unscreened exact exchange; the middle-range hybrid HISS; or plain r²SCAN, whose gap is too narrow. The cell has 160 sites, on r²SCAN's lattice, with a shifted 2×2×2 k-mesh and smooth cutoffs centred on 390 eV (HSE06, DD-r²SCAN, HISS and r²SCAN). Each charge's start came from a search of many sites, shapes and spins in r²SCAN and HSE06, on an earlier build. HSE06 relaxed those starts. To find two states that a downhill path joins, one charge's structure is then given the other charge and relaxed. Each method relaxed both states at those spins, and followed each along the line through the minima, with closed shells kept unpolarised. Lower electronic states were searched for at both minima's structures, and not at the other points. The points take a looser SCF tolerance than the default, which moved a test's energy by under 0.2 meV. Where the carrier leaves its orbital on the defect, the difference of the two curves is extended as a straight line. Levels have Kumagai and Oba's correction (Phys. Rev. B 89, 195205), and count from that method's own band edges. The ions beyond the cell are added, as a second vibration that a point charge displaces, to the relaxation energies, Huang–Rhys factors, light, barriers and cross-sections. Cross-sections follow Alkauskas, Yan and Van de Walle (Phys. Rev. B 90, 075202), on each method's anharmonic curves. All take HSE06's electron–phonon coupling with the bands within 26 meV of the edge, uncorrected for the cell's charge, and a point charge's Sommerfeld factor at HSE06's harmonic mean mass. That analysis is by our own code. There is no spin–orbit coupling, dispersion term, vibrational entropy or narrowing of the gap by vibrations.", "lab_check": {"result": "This kind missed most of the marks that were set before it was compared with measurements. Only its levels passed. The figures are HSE06's, mostly for Si, Ge and GaN, and no gate oxide or silicon nitride was checked.", "levels": "Passed in HSE06 and DD-r²SCAN, and missed in the other two. 55 of 57 were found, and missed by 0.13 eV on average (10% of the gap), and by up to 0.67. DD-r²SCAN's missed by 0.13, HISS's by 0.18 and r²SCAN's by 0.28. Differences within a host missed by 0.14 eV, which is 90% of their mean size, though those over 0.2 eV had the right sign in 93% of pairs. The only three in oxides (Ga₂O₃ and ZnO) were all about 0.4 eV too shallow (34 to 71% of their depth). HSE06's gaps of GaN and AlN are 8% too narrow, and the other hybrids' 5 to 16% too wide. Oxides' gaps may be further off.", "relaxation_energies": "Missed. 20 were too large by 0.17 eV on average (53% of the measured mean), as an offset and not a factor, and the other hybrids' were larger still. In GaN about 0.07 eV of that comes from how the measured ones are defined. Changes within a host were good to 28%, and those over 0.1 eV had the right sign in 96% of pairs. Ten phonon energies were 37% too low, largely as they leave out the ions beyond the cell.", "light": "Missed. All 16 energies were too low, by 0.45 eV on average (17%; DD-r²SCAN's missed by 12% and HISS's by 11%) and by up to 1.3 in ZnO, though changes over 0.2 eV within a host all had the right sign. Ten widths in GaN were within 11% on average, but their order was unreliable.", "cross_sections": "Missed badly. 30 of 44 got a value. The 16 that release under three times their relaxation energy were off by a median factor of 10, and by up to 10⁵. The other 14 were off by a median factor of about 6,000, and by up to 10¹⁰ or more, nearly all too low, as were all 7 at attractive centres.", "barriers": "Missed. The cross-sections' own had a value for only 11, which missed by 0.02 eV on average, or as much as their size. Of the 16 classical barriers on the curves, 8 were under 0.1 eV, and the rest were 0.12 to 2.3 eV. So a high barrier or a small cross-section here doesn't show that the real capture is slow."}, "known_error": "A random sample, of 69 levels of 25 defects, was repeated in HSE06 in a cell about twice as large, at one k-point. In gaps over 2 eV the levels moved by 0.3% of the gap on average, the relaxation energies by 1.5% of their mean and the barriers by 5% of theirs. In narrower gaps those were 1.3%, 7% and 27%, the last mostly in a few cases. Cross-sections typically moved under twofold, but at worst by over 10⁵ (in Ge). By the later, fuller set of those repeats, about one in nine distances between the minima, and one in seven Huang–Rhys factors, moved by 10% or more. Searching 26 crossings in all coordinates changed their barriers by about 20% of their mean, and lowered 5 by over 0.1 eV. In a small cell, VASP's HSE06 repeated 172 sums of the two relaxation energies to 0.3% of their mean in the wider gaps, and to 0.5% in the narrower. In one more it ended in another electronic state, and was 55% higher. A barrier that rests on an extended curve is rough. Searching 61 defects again, with three times the random moves, found a lower state at 7 of their 183 stable charges (4%).", "definitions": "Q is the mass-weighted distance along the straight line from the higher charge's minimum (x = 0) to the lower's (x = 1). A charge's relaxation energy is its energy at the other's structure above its own minimum. Its phonon energy is from the cell's curvature along Q about that minimum, and its Huang–Rhys factor counts the phonons in its relaxation. A barrier on the curves is the least classical energy at which the two states meet, with the carrier at its band's edge. Tunnelling or a crossing off the line can make a real activation energy far lower, and a repulsive centre's field adds to it. Marcus's is (released − λ)²/4λ, for the mean relaxation energy λ, where the two are within twofold. A capture is inverted if it releases more than the final charge's relaxation energy. Light's energies are vertical ones, between the level and that band's edge. They're given where they lie in the gap and both charges keep the carrier on the defect, and don't show that it glows. A width is at half height, for a Gaussian. It takes one vibration along the line for all those in the cell, and so is narrower than they would give wherever soft and stiff ones both take part. A cross-section is for direct capture by many phonons alone, into one final structure, and is the coefficient over √(3kT/m), with the density-of-states mass. It leaves out capture through excited or hydrogen-like states, other vibrations, Auger capture and light, so a real one can be far larger. The carrier is taken to be in its band, though many oxides trap holes by themselves. A host's atom between the sites, with an empty site beside it, has sometimes just swung aside by about 1 Å, with its bonds whole. A small v is a vacancy.", "notes_with_values_in_HSE06_unless_they_name_another_method": ["Some of these results are doubtful; see the notes after them."], "band_gap_eV": {"HSE06": 3.14, "DD-r²SCAN": 3.5, "HISS": 3.68, "r²SCAN": 2.61}, "level_above_valence_band_eV": {"HSE06": 1.31, "DD-r²SCAN": 0.22, "HISS": 1.59, "r²SCAN": -0.26}, "distance_between_the_minima_u½Å": {"HSE06": 1.3, "DD-r²SCAN": 7.51, "HISS": 1.35, "r²SCAN": 7.41}, "longest_move_of_an_atom_Å": {"HSE06": 0.12, "DD-r²SCAN": 1.27, "HISS": 0.13, "r²SCAN": 1.26}, "part_of_each_relaxation_energy_from_ions_beyond_the_cell_eV": 0.09, "states": [{"charge": 3, "net_spin_μB": 0, "structure_in_HSE06": "One Mg lies 0.54 Å from a 4-fold site of Si, with 3 C at 2.07 to 2.26 Å and 1 B at 2.25 Å. One B lies between the sites, with 3 C at 1.57 to 1.78 Å, 2 Si at 2.19 Å and 1 Mg at 2.25 Å. A 4-fold site of C is empty, 1.40 Å from the Mg and 3.38 Å from the B. Those two atoms are 2.25 Å apart.", "relaxation_energy_eV": {"HSE06": 0.51, "HISS": 0.57}, "phonon_energy_meV": {"HSE06": 46, "HISS": 47}, "Huang_Rhys_factor": {"HSE06": 9.9, "HISS": 11.0}}, {"charge": 2, "net_spin_μB": 1, "structure_in_HSE06": "One Mg lies 0.62 Å from a 4-fold site of Si, with 3 C at 2.08 to 2.30 Å, 1 B at 2.27 Å and 1 Si at 2.64 Å. One B lies between the sites, with 3 C at 1.55 to 1.85 Å, 2 Si at 2.20 Å and 1 Mg at 2.27 Å. A 4-fold site of C is empty, 1.34 Å from the Mg and 3.32 Å from the B. Those two atoms are 2.27 Å apart.", "relaxation_energy_eV": {"HSE06": 0.48, "DD-r²SCAN": 1.71, "HISS": 0.54, "r²SCAN": 1.64}, "phonon_energy_meV": {"HSE06": 46, "HISS": 47}, "Huang_Rhys_factor": {"HSE06": 9.4, "HISS": 10.0}}], "electron_capture": {"reaction": "B_C–Mg_Si(+3) + e⁻ → B_C–Mg_Si(+2)", "centre": "attractive", "energy_released_eV": {"HSE06": 1.83, "DD-r²SCAN": 3.28, "HISS": 2.09, "r²SCAN": 2.87}, "barrier_rests_on_an_extended_curve_in": "HSE06 and HISS", "Marcus's_barrier_eV": {"HSE06": 0.9, "HISS": 1.06}, "emitted_light_eV": {"HSE06": 1.35, "DD-r²SCAN": 1.57, "HISS": 1.55, "r²SCAN": 1.22}, "its_width_at_0_K_eV": {"HSE06": 0.38, "HISS": 0.4}, "absorbed_light_that_frees_the_carrier_eV": {"HSE06": 2.34, "HISS": 2.66}, "doubts_on_the_cross_section": "In HSE06 the capture releases over three times its relaxation energy, where one vibration gives far too little, and other routes usually take over. An attractive centre often captures much faster through its hydrogen-like states.", "direct_multiphonon_cross_section_at_300_K_cm²": {"HSE06": 2.8e-20, "HISS": 1.7e-21}, "its_range_among_the_hybrids_in_decades": 1.2, "in_HSE06": {"coupling_eV_per_u½Å": 0.035, "coupling_taken_at": "B_C–Mg_Si(+2)", "Sommerfeld_factor_at_300_K": 28.0, "coefficient_at_300_K_cm³_per_s": 5.4e-13, "cross_section_cm²": {"150 K": 1.6e-20, "450 K": 9e-20}, "its_activation_energy_near_300_K_eV": 0.05}}, "hole_capture": {"reaction": "B_C–Mg_Si(+2) + h⁺ → B_C–Mg_Si(+3)", "centre": "repulsive", "energy_released_eV": {"HSE06": 1.31, "DD-r²SCAN": 0.22, "HISS": 1.59, "r²SCAN": -0.26}, "Marcus's_barrier_eV": {"HSE06": 0.34, "HISS": 0.48}, "emitted_light_eV": {"HSE06": 0.8, "HISS": 1.02}, "its_width_at_0_K_eV": {"HSE06": 0.4, "HISS": 0.43}, "absorbed_light_that_frees_the_carrier_eV": {"HSE06": 1.8, "DD-r²SCAN": 1.93, "HISS": 2.13, "r²SCAN": 1.38}, "doubts_on_the_cross_section": "A point charge overstates the repulsion of so heavy or weakly screened a carrier.", "direct_multiphonon_cross_section_at_300_K_cm²": {"HSE06": 3.4e-22, "HISS": 3.3e-23}, "its_range_among_the_hybrids_in_decades": 1.0, "in_HSE06": {"coupling_eV_per_u½Å": 0.031, "coupling_taken_at": "B_C–Mg_Si(+3)", "Sommerfeld_factor_at_300_K": 2.2e-05, "coefficient_at_300_K_cm³_per_s": 3.1e-15, "cross_section_cm²": {"150 K": 6.6e-24, "450 K": 3.5e-21}, "its_activation_energy_near_300_K_eV": 0.15}}, "agreement_between_methods": {"the_level_lies": {"in the gap's lower half": "HSE06, DD-r²SCAN and HISS", "outside the gap": "r²SCAN"}, "the_lower_barrier_on_the_curves_is": {"the hole's": "HSE06 and HISS"}, "the_electron's_capture_is": {"inverted": "HSE06 and HISS"}, "the_hole's_capture_is": {"inverted": "HSE06 and HISS"}, "range_of_λ_among_the_hybrids_as_percent_of_its_mean": 12}, "atoms_in_HSE06": {"orbital_that_takes_the_carrier": "By Löwdin's projections at x = 0.5 and one k-point, which can make like atoms differ, it has 41% on Si3 (mostly p), 11% on Si2 (mostly p) and 7% on Si1 (mostly p), and 8% on the half of the atoms that is furthest from the defect.", "bonds_and_near_distances_that_change_most_Å_from_+3_to_+2": ["Si3–Mg1 2.778 → 2.643", "C3–B1 1.780 → 1.850", "C1–Mg1 2.250 → 2.301", "C6–Si6 1.918 → 1.870", "Si2–C5 1.855 → 1.902", "C2–Mg1 2.256 → 2.301"], "columns": "atom | place at x = 0, in Å from the defect's middle | move to x = 1, in Å | moments at x = 0 and 1, in μB | Bader charges likewise", "nearest_atoms": ["Mg1 | 0.46 -0.27 0.13 | 0.03 -0.02 0.07 | 0.00 0.07 | 1.61 1.62", "B1 | -0.75 0.43 -1.64 | 0.03 -0.01 0.05 | 0.00 0.00 | 1.82 1.81", "C1 | 0.17 1.59 -1.11 | 0.00 -0.01 0.01 | 0.00 0.00 | -2.86 -2.87", "C2 | -1.30 -0.94 -1.11 | 0.00 0.00 0.01 | 0.00 0.00 | -2.86 -2.87", "C3 | -1.21 0.70 -3.34 | 0.00 0.00 -0.01 | 0.00 0.00 | -2.78 -2.76", "Si1 | 0.27 1.70 2.21 | -0.08 -0.09 -0.02 | 0.00 0.07 | 2.20 2.11", "Si2 | -1.35 -1.08 2.21 | 0.03 0.12 -0.02 | 0.00 0.10 | 2.21 2.08", "C4 | 1.95 -1.12 -1.03 | 0.01 0.00 0.01 | 0.00 0.02 | -2.85 -2.85", "Si3 | 2.02 -1.16 2.25 | -0.03 0.03 -0.05 | 0.00 0.32 | 2.38 1.98", "Si4 | 0.39 1.71 -3.01 | -0.01 -0.01 0.01 | 0.00 0.00 | 2.89 2.89", "Si5 | -1.29 -1.19 -3.01 | 0.00 0.01 0.01 | 0.00 0.00 | 2.89 2.88", "C5 | -1.22 -2.78 1.49 | 0.02 0.06 0.01 | 0.00 0.00 | -2.81 -2.79", "C6 | 3.37 -0.17 1.51 | 0.07 -0.01 0.00 | 0.00 0.05 | -2.82 -2.85", "Si6 | 4.94 -1.07 2.15 | 0.02 0.00 0.00 | 0.00 0.02 | 2.85 2.87"]}, "curves_in_HSE06": {"columns": "x | Q in u½Å | the cell's energy in eV above its own minimum, of B_C–Mg_Si(+3) | of B_C–Mg_Si(+2). Brackets mark a point that the curve leaves out, as one charge's electrons are changing their state there or before it, and a dash one that wasn't obtained.", "points": ["-2.50 | -3.26 | 2.594 | –", "-1.83 | -2.38 | 1.396 | –", "-1.19 | -1.56 | 0.598 | –", "-0.58 | -0.75 | 0.140 | (0.763)", "0.00 | 0.00 | 0.000 | 0.395", "0.25 | 0.33 | 0.026 | 0.227", "0.50 | 0.65 | 0.105 | 0.102", "0.75 | 0.98 | 0.236 | 0.026", "1.00 | 1.30 | 0.419 | 0.000", "1.58 | 2.06 | 1.034 | 0.146", "2.17 | 2.83 | 1.924 | 0.609", "2.76 | 3.60 | 3.063 | 1.408", "3.37 | 4.39 | 4.499 | 2.609"]}, "host_crystal": {"primitive_cell_Å": ["3.0779 0.0000 0.0000", "-1.5390 2.6655 0.0000", "0.0000 0.0000 10.0772"], "supercell_matrix": [[0, 4, 0], [2, -1, -1], [-5, -2, 0]], "nearest_image_Å": 12.3, "means_over_directions_in_r²SCAN": {"optical_permittivity": 6.64, "static_permittivity": 10.0, "mean_longitudinal_optical_phonon_meV": 121}, "masses_of_one_band_and_valley_in_HSE06": {"electron": {"density_of_states": 0.35, "harmonic_mean": 0.34}, "hole": {"density_of_states": 1.6, "harmonic_mean": 0.68}}}, "notes_on_the_results": {"notes_with_values_in_HSE06_unless_they_name_another_method": ["In B_C–Mg_Si(+3), B has left its site.", "The search for starts, in HSE06 or r²SCAN, met a state well under its own lowest B_C–Mg_Si(+3), at this charge or another, in which the host had rearranged further or another defect had formed. That state wasn't taken as a start.", "This B_C–Mg_Si(+2) lies 1.25 eV above the lowest that was found at that charge, which lies on the quasi-cubic site of C and the quasi-cubic site of Si and is no longer the defect as it's named. The level between the two charges' lowest states, which needs a change of site, is at 0.06 eV from the valence band's edge.", "In B_C–Mg_Si(+2), B has left its site.", "B_C–Mg_Si(+2) is never the lowest charge among the forms that keep its name (a negative U), by at least 0.60 eV: +3 and -1 are equal at 0.71 eV from the valence band's edge, though their lowest states and its own aren't all on one kind of site.", "The search for starts, in HSE06 or r²SCAN, met a state well under its own lowest B_C–Mg_Si(+2), at this charge or another, in which the host had rearranged further or another defect had formed. That state wasn't taken as a start.", "In DD-r²SCAN and r²SCAN an atom ended over 0.25 Å from its start, so the values are for another structure than HSE06's.", "In DD-r²SCAN and r²SCAN the two states didn't keep one localised orbital and their own minima along the line, so there are no curves.", "In r²SCAN the level lies outside the gap, so one of the two charges would give up its carrier to a band."]}, "run_times": ["HSE06 relaxation and search for lower electronic states in our DFT code, 3 runs (160 atoms): 20 to 26 s each on one H100.", "HSE06 in our DFT code: both charges' relaxations, the points of both curves, and the searches for lower electronic states (160 atoms): 155 s on one H100.", "HSE06 relaxation of the perfect supercell, and band edges in the primitive cell, in our DFT code (160 atoms): 12 s on one H200.", "HSE06 electron–phonon couplings with the band edges in our DFT code (160 atoms): 101 s on one H100.", "DD-r²SCAN in our DFT code: both charges' relaxations, the points of both curves, and the searches for lower electronic states (160 atoms): 294 s on one H100.", "DD-r²SCAN relaxation of the perfect supercell, and band edges in the primitive cell, in our DFT code (160 atoms): 15 s on one H100.", "HISS in our DFT code: both charges' relaxations, the points of both curves, and the searches for lower electronic states (160 atoms): 260 s on one H100.", "HISS relaxation of the perfect supercell, and band edges in the primitive cell, in our DFT code (160 atoms): 33 s on one H200.", "r²SCAN in our DFT code: both charges' relaxations, the points of both curves, and the searches for lower electronic states (160 atoms): 1,255 s on 32 vCPUs (AMD EPYC 9755).", "r²SCAN relaxation of the perfect supercell, and band edges in the primitive cell, in our DFT code (160 atoms): 17 s on 32 vCPUs (AMD EPYC)."]}